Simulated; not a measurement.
{"material": "amorphous Al₀.₈Lu₀.₂O₁.₅ on Si", "family": "amorphous insulators on silicon, germanium and other cubic channels", "design": {"channel": "Si", "host": "Al", "guest": "Lu", "share": 0.2, "nitrogen": 0}, "what": "one cell of amorphous Al₀.₈Lu₀.₂O₁.₅", "formula": "Al37Lu9O69", "method": "Quenched from the melt with the learned potential PET-MAD, which also gave the vibrations, and relaxed with its cell in r²SCAN (our DFT code). The gap with vibrations is from one snapshot, so its difference from the gap at rest is noisy. A gap is at Γ. It passes over one filled level for every 20 anions, and up to as many empty ones that are spread over fewer than ten atoms. Our DFT code is version 0.2.0, and VASP is version 6.6.1, in our patched build r10. PET-MAD gives forces in two ways, as the gradient of its energy and by a quicker direct prediction, which needn't agree with it. This cell was quenched with the gradient, and the glasses in the method's own check against measurements with the direct forces. The optical permittivity is from r²SCAN in VASP.", "check_against_measurements": {"summary": "This method failed its check, against internal photoemission from one group on 12 channels and photoemission from seven groups on silicon. Between channels, a change in the insulator's conduction edge over the channel's valence edge was 0.68 eV off (root mean square), where 0.5 was allowed and predicting no change gives 0.70. A change of insulator was 0.69 eV off for electrons, against 0.64, and 0.87 for holes, against 0.92. Without silica, both were about twice as far off as predicting no change. Against internal photoemission, the conduction edges of insulators other than silica lay 0.5 eV too low on silicon, on average, and 0.5 eV too high on germanium. Barriers for holes were 0.7 eV too high on average, and Al₂O₃'s and HfO₂'s on silicon 0.9 to 2.3 eV too high. Nine of the alloy channels weren't compared, SiGe among them. The channel's gap, which the barrier for electrons subtracts, is unchecked, as are the density, the permittivity and the bonds.", "properties": {}}, "caveats": ["By our own rule, a cell is partly crystallised if its cations' strongest Bragg peak is over half a perfect crystal's. Glassy ones have 0.15 to 0.4 of it, and some lie between.", "The hybrid's gaps of these glasses can miss those of real films by about 2 eV either way. Silica's is 9.9 eV against a measured 8.9 (Afanas'ev and Stesmans, 2000)."], "quench_ps": 14.1, "partly_crystallised": false, "density_g_cm3": 4.373, "optical_permittivity_zz": 2.854, "gap_ev": {"r2scan": 4.174, "hse06": 5.272, "dielectric_dependent_pbe0": 6.99, "dielectric_dependent_pbe0_with_vibrations": 6.766}, "cations": {"Al": {"anions_around": 4.378, "median_bond_angstrom": 1.798}, "Lu": {"anions_around": 6.444, "median_bond_angstrom": 2.244}}, "largest_force_left_ev_angstrom": 0.033, "structure_from_learned_potential": {"lattice_angstrom": [[11.186, 0.0, 0.0], [0.0, 11.186, 0.0], [0.0, 0.0, 11.186]], "sites_fractional": [["Lu", 0.4996, 0.2993, 0.1868], ["Al", 0.4003, 0.812, 0.4139], ["Al", 0.1984, 0.9036, 0.2834], ["Al", 0.3297, 0.6046, 0.5711], ["Al", 0.3544, 0.5382, 0.8571], ["O", 0.1029, 0.8775, 0.1596], ["O", 0.1527, 0.5771, 0.5564], ["O", 0.2895, 0.7391, 0.4974], ["Al", 0.1538, 0.7355, 0.0259], ["Lu", 0.4068, 0.6824, 0.1518], ["O", 0.304, 0.1271, 0.8097], ["O", 0.5916, 0.0557, 0.9451], ["Al", 0.4344, 0.8098, 0.9296], ["O", 0.584, 0.1443, 0.442], ["O", 0.4108, 0.6501, 0.9515], ["O", 0.4631, 0.1022, 0.1655], ["O", 0.9911, 0.7216, 0.0623], ["O", 0.8912, 0.8999, 0.2831], ["O", 0.0624, 0.2706, 0.9085], ["Al", 0.7645, 0.2398, 0.825], ["O", 0.6031, 0.6306, 0.1335], ["Al", 0.1362, 0.6452, 0.7187], ["Al", 0.0841, 0.0226, 0.1039], ["Al", 0.3895, 0.0874, 0.301], ["O", 0.7317, 0.7373, 0.5711], ["O", 0.4388, 0.2963, 0.0047], ["Lu", 0.2548, 0.2543, 0.961], ["O", 0.131, 0.6663, 0.8829], ["O", 0.216, 0.31, 0.1559], ["Al", 0.6583, 0.7327, 0.0209], ["O", 0.2401, 0.4461, 0.9189], ["Al", 0.2524, 0.9756, 0.8771], ["Al", 0.7355, 0.4984, 0.8634], ["O", 0.099, 0.2448, 0.3953], ["O", 0.0187, 0.3262, 0.5955], ["O", 0.8394, 0.211, 0.9633], ["O", 0.5948, 0.4539, 0.316], ["Al", 0.0855, 0.9372, 0.6469], ["O", 0.8352, 0.1654, 0.4941], ["Al", 0.4552, 0.2318, 0.5098], ["O", 0.9618, 0.7162, 0.4558], ["Al", 0.8127, 0.0552, 0.6058], ["O", 0.9362, 0.9533, 0.5656], ["Al", 0.8901, 0.6043, 0.0546], ["Al", 0.6918, 0.5637, 0.2451], ["O", 0.1046, 0.9611, 0.8029], ["O", 0.3947, 0.2386, 0.353], ["O", 0.8481, 0.1253, 0.7454], ["O", 0.179, 0.0724, 0.9942], ["Al", 0.9482, 0.4304, 0.2551], ["Al", 0.9312, 0.8517, 0.1265], ["O", 0.2928, 0.6055, 0.7273], ["O", 0.4946, 0.6822, 0.3595], ["O", 0.234, 0.0606, 0.2631], ["O", 0.5121, 0.8478, 0.0741], ["O", 0.0213, 0.1247, 0.2003], ["Al", 0.9589, 0.2583, 0.4674], ["Lu", 0.6956, 0.2942, 0.413], ["O", 0.5559, 0.3532, 0.5515], ["O", 0.8406, 0.3845, 0.7989], ["O", 0.6122, 0.2369, 0.7868], ["O", 0.3784, 0.4929, 0.2246], ["O", 0.6582, 0.5447, 0.7385], ["O", 0.8435, 0.5404, 0.1926], ["O", 0.3456, 0.4896, 0.4613], ["Lu", 0.1838, 0.3878, 0.4951], ["O", 0.457, 0.4304, 0.7955], ["O", 0.3188, 0.8089, 0.2713], ["Al", 0.6284, 0.7501, 0.4437], ["Al", 0.9364, 0.4326, 0.6747], ["Al", 0.2907, 0.1303, 0.6496], ["O", 0.9339, 0.3247, 0.1419], ["O", 0.396, 0.9143, 0.8172], ["O", 0.0969, 0.4749, 0.2906], ["O", 0.8789, 0.3594, 0.3752], ["O", 0.6813, 0.2578, 0.2243], ["O", 0.2152, 0.6165, 0.1134], ["Al", 0.4582, 0.5227, 0.3611], ["Al", 0.9548, 0.8727, 0.4256], ["Al", 0.832, 0.6386, 0.5001], ["Al", 0.7354, 0.8937, 0.247], ["O", 0.7328, 0.6481, 0.3715], ["O", 0.1125, 0.8674, 0.4085], ["O", 0.044, 0.5157, 0.7515], ["Lu", 0.8233, 0.1597, 0.1497], ["O", 0.4404, 0.0919, 0.6023], ["O", 0.6658, 0.9993, 0.6267], ["O", 0.9757, 0.4887, 0.9881], ["O", 0.6585, 0.8905, 0.3788], ["O", 0.6954, 0.0161, 0.1654], ["O", 0.9432, 0.9843, 0.0335], ["O", 0.488, 0.5983, 0.6015], ["Al", 0.5592, 0.0067, 0.0847], ["Al", 0.2199, 0.4744, 0.1903], ["Al", 0.1471, 0.2018, 0.2554], ["Al", 0.1001, 0.5115, 0.8975], ["O", 0.3089, 0.273, 0.5829], ["O", 0.7734, 0.7982, 0.1197], ["O", 0.7726, 0.6249, 0.9527], ["O", 0.595, 0.7787, 0.8794], ["O", 0.6649, 0.3963, 0.955], ["O", 0.8512, 0.5089, 0.5745], ["O", 0.4246, 0.9703, 0.3963], ["Al", 0.5558, 0.9949, 0.4987], ["Al", 0.9436, 0.333, 0.9881], ["O", 0.1014, 0.7805, 0.6441], ["O", 0.2686, 0.8425, 0.9836], ["Al", 0.5389, 0.3314, 0.8927], ["Lu", 0.5341, 0.051, 0.7731], ["Al", 0.1262, 0.7239, 0.4939], ["Al", 0.5442, 0.4636, 0.6624], ["Lu", 0.5965, 0.7282, 0.6965], ["Lu", 0.99, 0.0938, 0.8749], ["O", 0.1786, 0.0443, 0.5921], ["O", 0.5157, 0.8293, 0.538]]}, "structure_after_r2scan": {"lattice_angstrom": [[11.05, -0.003, -0.067], [-0.003, 11.12, -0.084], [-0.067, -0.084, 11.363]], "sites_fractional": [["Lu", 0.4954, 0.3016, 0.1899], ["Al", 0.3998, 0.8124, 0.4146], ["Al", 0.1974, 0.903, 0.2858], ["Al", 0.3296, 0.6062, 0.5733], ["Al", 0.3532, 0.538, 0.8547], ["O", 0.1035, 0.876, 0.1617], ["O", 0.1532, 0.5767, 0.5567], ["O", 0.2907, 0.7397, 0.4982], ["Al", 0.1533, 0.7314, 0.0237], ["Lu", 0.4063, 0.682, 0.151], ["O", 0.3091, 0.1265, 0.8106], ["O", 0.5745, 0.0597, 0.9504], ["Al", 0.4331, 0.8074, 0.9301], ["O", 0.5838, 0.1457, 0.4467], ["O", 0.4102, 0.6478, 0.9528], ["O", 0.4604, 0.104, 0.1714], ["O", 0.9917, 0.7174, 0.0637], ["O", 0.8926, 0.9002, 0.2835], ["O", 0.0633, 0.2655, 0.9102], ["Al", 0.7621, 0.246, 0.8276], ["O", 0.6023, 0.6277, 0.1328], ["Al", 0.1342, 0.6468, 0.7176], ["Al", 0.0888, 0.0191, 0.1016], ["Al", 0.389, 0.0897, 0.3056], ["O", 0.7342, 0.7359, 0.5695], ["O", 0.4422, 0.3065, 0.0069], ["Lu", 0.2572, 0.253, 0.9607], ["O", 0.1282, 0.6654, 0.881], ["O", 0.218, 0.3094, 0.1551], ["Al", 0.6577, 0.7305, 0.0216], ["O", 0.2368, 0.4429, 0.9083], ["Al", 0.2518, 0.9722, 0.8764], ["Al", 0.7426, 0.4996, 0.8578], ["O", 0.1011, 0.2413, 0.3918], ["O", 0.0228, 0.3281, 0.5895], ["O", 0.8391, 0.2115, 0.9643], ["O", 0.5964, 0.4563, 0.3182], ["Al", 0.0843, 0.9393, 0.6468], ["O", 0.8352, 0.1672, 0.4989], ["Al", 0.4561, 0.2343, 0.5142], ["O", 0.9627, 0.7152, 0.4555], ["Al", 0.8121, 0.0574, 0.6082], ["O", 0.9344, 0.9529, 0.5656], ["Al", 0.8892, 0.6003, 0.0565], ["Al", 0.6918, 0.5651, 0.2451], ["O", 0.1038, 0.9609, 0.801], ["O", 0.3918, 0.2417, 0.3591], ["O", 0.8453, 0.1257, 0.7483], ["O", 0.1837, 0.0695, 0.9938], ["Al", 0.9494, 0.4302, 0.2574], ["Al", 0.9327, 0.8494, 0.1283], ["O", 0.2923, 0.6073, 0.7276], ["O", 0.4967, 0.6839, 0.3613], ["O", 0.2333, 0.06, 0.2628], ["O", 0.5106, 0.8463, 0.0752], ["O", 0.0213, 0.1239, 0.193], ["Al", 0.9617, 0.2547, 0.4651], ["Lu", 0.6958, 0.297, 0.4154], ["O", 0.5591, 0.357, 0.5546], ["O", 0.8397, 0.3836, 0.7858], ["O", 0.6078, 0.2319, 0.7876], ["O", 0.3787, 0.493, 0.2278], ["O", 0.6629, 0.5521, 0.7387], ["O", 0.844, 0.5386, 0.1928], ["O", 0.3493, 0.4913, 0.4631], ["Lu", 0.1874, 0.3871, 0.4908], ["O", 0.4613, 0.4335, 0.7954], ["O", 0.3182, 0.8061, 0.2731], ["Al", 0.6313, 0.7538, 0.4439], ["Al", 0.9331, 0.4311, 0.6655], ["Al", 0.2905, 0.1343, 0.6527], ["O", 0.9389, 0.3264, 0.1428], ["O", 0.3926, 0.9073, 0.8157], ["O", 0.0997, 0.4751, 0.2926], ["O", 0.8813, 0.3524, 0.3703], ["O", 0.6795, 0.259, 0.2268], ["O", 0.2155, 0.6121, 0.1106], ["Al", 0.4591, 0.5256, 0.363], ["Al", 0.9534, 0.8725, 0.4258], ["Al", 0.8324, 0.6361, 0.4968], ["Al", 0.735, 0.8942, 0.2471], ["O", 0.7353, 0.6521, 0.3686], ["O", 0.1128, 0.8684, 0.4099], ["O", 0.0359, 0.5204, 0.7462], ["Lu", 0.8221, 0.1624, 0.1495], ["O", 0.4399, 0.0926, 0.6042], ["O", 0.6652, 0.9976, 0.6292], ["O", 0.9722, 0.4856, 0.982], ["O", 0.6605, 0.8936, 0.3787], ["O", 0.6944, 0.0156, 0.1645], ["O", 0.9456, 0.9771, 0.0309], ["O", 0.4885, 0.6033, 0.6065], ["Al", 0.554, 0.0072, 0.0879], ["Al", 0.2198, 0.474, 0.1912], ["Al", 0.1468, 0.2018, 0.2521], ["Al", 0.095, 0.5098, 0.8896], ["O", 0.311, 0.2768, 0.5876], ["O", 0.7728, 0.7968, 0.1216], ["O", 0.7715, 0.6232, 0.955], ["O", 0.5952, 0.7794, 0.8816], ["O", 0.6772, 0.3891, 0.9418], ["O", 0.8445, 0.501, 0.5624], ["O", 0.4219, 0.9719, 0.3986], ["Al", 0.554, 0.9971, 0.5023], ["Al", 0.9488, 0.3292, 0.9931], ["O", 0.102, 0.782, 0.6431], ["O", 0.2672, 0.8405, 0.9833], ["Al", 0.5394, 0.3319, 0.8918], ["Lu", 0.5306, 0.0489, 0.7758], ["Al", 0.1269, 0.7243, 0.4948], ["Al", 0.5471, 0.4686, 0.6643], ["Lu", 0.5996, 0.7355, 0.6964], ["Lu", 0.9847, 0.0886, 0.8778], ["O", 0.1747, 0.0501, 0.5955], ["O", 0.5171, 0.8323, 0.5367]]}, "run_times": ["r²SCAN and HSE06 on the channel's crystal in our DFT code (8 atoms): 26 s on 16 vCPUs (Intel Xeon).", "melt and quench of the insulator on the channel with PET-MAD, 10 runs (229 atoms): 524 to 1,152 s each on 16 vCPUs (AMD EPYC, Intel Xeon).", "r²SCAN relaxation of the stack in our DFT code, 10 runs (229 atoms): 95 to 261 s each on 16 vCPUs (AMD EPYC, Intel Xeon).", "melt, quench and vibrations of the glass with PET-MAD, on its energy's gradient, 6 runs (115 atoms): 3,887 to 4,027 s each on 4 vCPUs (AMD EPYC).", "r²SCAN relaxation of the glass in our DFT code, 6 runs (115 atoms): 118 to 233 s each on 16 vCPUs (AMD EPYC, Intel Xeon).", "levels of the glass in our DFT code, once with HSE06 and twice with dielectric-dependent PBE0, 6 runs (115 atoms): 235 to 729 s each on 16 vCPUs (AMD EPYC, Intel Xeon)."]}